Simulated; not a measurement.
{"material": "amorphous Sb₅₃Te₂₈S₁₉", "nominal_atomic_percent": {"S": 19.0, "Sb": 53.0, "Te": 28.0}, "how_its_cells_were_made": "A learned potential (a NEP) cooled 6 melts of about 100 atoms (starting temperature 1200 K) at 0.7 to 2.1 K/ps, under 0.3 GPa, and another, PET-MAD, annealed them. VASP, in r²SCAN+rVV10 without spin, then relaxed each glass's atoms and volume at 0 K. The melts were cooled under a load, which was chosen to bring six trial glasses near their measured densities. So fast a quench leaves more disorder than a real glass has, and the composition may really crystallise or unmix.", "cell": "Number 1 of 6. One cell's values scatter about the glass's.", "atoms_in_the_cell": {"S": 19, "Sb": 52, "Te": 28}, "structure": {"method": "A learned potential's quench, last relaxed in r²SCAN+rVV10 by our DFT code.", "cubic_cell_side_angstrom": 14.734, "positions_angstrom": {"S": [[9.09, 3.84, 4.23], [10.47, 8.52, 13.75], [2.0, 3.34, 11.32], [7.08, 3.04, 1.25], [8.57, 5.32, 13.09], [10.73, 13.5, 6.09], [4.16, 7.91, 0.87], [10.18, 7.77, 10.39], [8.23, 8.28, 7.22], [9.54, 7.1, 2.4], [2.73, 8.73, 8.52], [6.31, 6.15, 3.02], [2.29, 3.21, 0.09], [9.8, 0.94, 2.72], [0.56, 7.42, 6.28], [10.19, 2.49, 13.8], [14.36, 8.11, 13.83], [4.64, 7.92, 5.52], [0.55, 14.72, 14.38]], "Sb": [[7.48, 14.52, 6.35], [13.82, 12.85, 10.62], [1.74, 13.41, 11.85], [9.04, 12.07, 14.4], [12.63, 12.0, 5.4], [12.38, 8.4, 0.58], [6.77, 12.49, 9.81], [5.63, 10.96, 13.65], [6.9, 7.09, 13.01], [4.85, 1.03, 6.53], [9.05, 6.35, 8.73], [7.7, 2.24, 9.93], [0.3, 12.89, 1.26], [10.15, 11.05, 11.93], [3.27, 13.31, 6.82], [3.8, 9.82, 11.69], [11.87, 0.2, 7.77], [1.35, 10.74, 12.99], [12.03, 9.92, 7.36], [9.47, 3.26, 1.72], [0.5, 5.96, 14.7], [2.23, 7.25, 2.18], [11.16, 13.53, 1.0], [14.51, 3.83, 12.33], [3.46, 5.86, 6.19], [12.15, 0.99, 14.01], [2.84, 10.15, 4.44], [9.18, 10.52, 7.42], [0.53, 1.66, 5.48], [7.34, 7.86, 1.58], [11.36, 8.22, 5.18], [3.34, 4.85, 3.44], [12.98, 4.2, 8.67], [4.99, 14.7, 0.9], [10.75, 6.33, 12.34], [2.52, 5.43, 10.11], [6.48, 2.79, 3.65], [9.82, 0.9, 11.65], [8.38, 6.18, 4.43], [5.62, 13.47, 12.23], [14.48, 13.57, 7.87], [12.93, 2.28, 1.72], [5.23, 4.17, 9.79], [4.83, 5.53, 14.38], [14.01, 7.47, 4.19], [1.22, 9.74, 6.84], [1.21, 0.95, 9.34], [1.0, 1.7, 1.56], [3.47, 1.43, 13.52], [8.69, 11.52, 4.64], [5.09, 8.91, 7.73], [7.59, 0.16, 3.44]], "Te": [[0.63, 4.01, 3.84], [10.57, 3.93, 10.2], [2.21, 12.96, 4.27], [12.53, 2.28, 5.95], [13.48, 1.65, 10.55], [7.58, 10.05, 11.2], [6.75, 10.24, 3.03], [5.66, 3.09, 12.73], [5.22, 0.78, 9.43], [12.53, 5.54, 1.05], [3.67, 12.21, 0.74], [13.5, 14.57, 3.18], [13.99, 6.07, 10.7], [6.15, 6.81, 10.27], [5.9, 4.63, 6.9], [3.45, 12.1, 9.94], [11.27, 5.84, 6.87], [5.27, 11.39, 6.19], [8.83, 2.06, 7.34], [11.04, 10.75, 3.32], [14.36, 10.08, 10.8], [9.63, 13.17, 9.99], [14.7, 10.12, 3.51], [7.95, 14.55, 13.57], [2.89, 6.76, 12.69], [12.97, 11.71, 14.42], [4.06, 1.18, 3.28], [1.53, 3.23, 7.67]]}}, "density": {"method": "The volume that VASP's r²SCAN+rVV10 gave after the learned potential's quench.", "known_error": "It was about 4% under the measured density in 32 chalcogenide glasses and films.", "g_per_cm3": 5.46}, "thermal_conductivity": {"method": "Calculated by the harmonic theory of Allen and Feldman, in r²SCAN+rVV10 without spin, by our plane-wave PAW DFT code. That relaxed the cell's atoms again at its volume, to 0.003 eV/Å, and found its force constants by perturbation theory, at 300 eV and Γ. They were interpolated to 4×4×4 wavevectors. The long-ranged forces of the Born charges are left out in this cell, and the levels there are smeared by 0.05 eV. A mode's diffusivity sums its couplings to the others by the heat flux, and we gave that sum's delta function a Gaussian's standard deviation of 0.34 meV, which is four spacings of the lower half of the modes. The modes have Bose–Einstein statistics, and the structure is frozen at every temperature. Anharmonicity, the long free paths of sound waves, any electrons' heat and a film's interfaces are left out.", "known_error": "It usually reads low, and it failed its check on changes. For about 35 chalcogenide glasses and films at room temperature, it gave a median of about 0.75 of the measured value, and 0.6 to 1.15 for eight in ten. Most bulk selenides read about 0.7, as did Ge₂Sb₂Te₅, the best-measured film, while one laboratory's films and two Te-rich glasses mostly read high. It followed the changes among bulk Ge–Ga–Se glasses, but among like tellurides it did worse than assuming none. Other temperatures are unchecked, and many such glasses soften or crystallise below 600 K.", "cautions": ["Some of these results are doubtful; see the notes after them."], "at_300_k_w_per_m_k": 0.152, "along_x_y_and_z_at_300_k_w_per_m_k": [0.152, 0.157, 0.148], "by_temperature_w_per_m_k": {"100 K": 0.141, "150 K": 0.147, "200 K": 0.15, "250 K": 0.151, "300 K": 0.152, "400 K": 0.153, "500 K": 0.153, "600 K": 0.154}, "notes_on_the_results": {"cautions": ["In this cell, some interpolated modes away from Γ are imaginary, and are left out.", "Its response to a field was very uneven, or off by over 10% by the program's estimate, so it was run again without the field."]}}, "notes_on_the_results": {"remarks": ["2 of the 6 melts showed Bragg peaks at first, and ended amorphous only when cooled again, faster."]}, "run_times": ["r²SCAN+rVV10 relaxation, perturbation theory with a field and Allen–Feldman sums in our DFT code (99 atoms): 1,025 s on 16 vCPUs (AMD EPYC).", "r²SCAN+rVV10 relaxation, perturbation theory and Allen–Feldman sums in our DFT code (99 atoms): 597 s on 16 vCPUs (AMD EPYC)."]}